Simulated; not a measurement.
{"formula": "AgCdAsTe3", "space_group": "Cc", "property": "electric field gradients and quadrupole couplings", "method": {"name": "r²SCAN+rVV10", "program": "dft", "known_error": "In our tests on 74 crystals, 83 quadrupole couplings of various elements lay typically 10% from the measured ones, and within 25% four times in five, though small ones can be far off."}, "notes": ["The gradients are for atoms at rest. Vzz is the tensor's principal value of largest size. A coupling is the size of eQVzz/h, for the isotope's tabulated quadrupole moment Q (Stone, IAEA, INDC(NDS)-0833, 2021). A site's number counts its element's sites in the structure's order.", "Spin–orbit coupling is left out, which can move the gradients at and beside Te. In our tests it moved some heavy elements' by next to nothing, and Bi's in Bi₂Se₃ by over half.", "The remaining notes are on the crystal's structure and ground state.", "r²SCAN+rVV10 puts Cu's and Ag's filled d levels too high, so such a compound's gap is typically 0.6 to 1.1 eV too narrow, and can close."], "caution": "Some of these results are doubtful; see the notes after them.", "values": {"sites": {"Ag": {"Vzz_1e21_V_per_m2": 8.58, "asymmetry": 0.51}, "Cd": {"Vzz_1e21_V_per_m2": -8.51, "asymmetry": 0.86}, "As": {"Vzz_1e21_V_per_m2": -8.86, "asymmetry": 0.34, "Vzz_axis": "at 50° to its shortest bond (to Te)", "isotope": "75As", "quadrupole_coupling_size_MHz": 66.6, "highest_NQR_line_MHz": 33.9}, "Te1": {"Vzz_1e21_V_per_m2": 46.7, "asymmetry": 0.27}, "Te2": {"Vzz_1e21_V_per_m2": 49.8, "asymmetry": 0.35}, "Te3": {"Vzz_1e21_V_per_m2": 42.3, "asymmetry": 0.31}}}, "structure": {"cell": {"a": 7.493, "b": 12.527, "c": 8.391, "beta": 116.32}, "sites": [["Ag", "4a", 0, 0.0191, 0], ["Cd", "4a", 0.0373, 0.3125, 0.551], ["As", "4a", 0.5005, 0.151, 0.523], ["Te", "4a", 0.3912, 0.3696, 0.1841], ["Te", "4a", 0.4161, 0.0094, 0.178], ["Te", "4a", 0.4628, 0.3016, 0.7314]], "relaxed_in": "r²SCAN+rVV10", "starting_structure": "a calculated one from the Open Quantum Materials Database"}, "ground_state": {"method": "r²SCAN+rVV10", "program": "dft", "energy_above_hull_meV_per_atom": 31, "magnetic_order": "none"}, "notes_on_the_results": {"notes": ["By Löwdin's projections, As's p orbital along the axis of Vzz holds 1.15 electrons, and the two across it 0.98 each on average. These counts move charge from anions to cations, so they compare only between sites with like neighbours, and to about 0.03 electron. In our tests an imbalance of under 0.2 electron followed the gradient poorly.", "Where the asymmetry is near 1, Vzz's sign and axis say little."]}, "run_times": {"this_property": ["r²SCAN+rVV10 single point with electric field gradients (12 atoms, 5×5×5 k-mesh): 67 s on 16 vCPUs (Intel Xeon).", "r²SCAN+rVV10 single point (12 atoms, 5×5×5 k-mesh): 17 s on 16 vCPUs (AMD EPYC).", "Together these used 22 vCPU-minutes."]}}